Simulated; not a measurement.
{"formula": "TaNb2Au", "space_group": "Cmmm", "property": "orbital make-up of the electronic states", "method": {"name": "r²SCAN, with Löwdin's projections of the states", "program": "our DFT code", "known_error": "In our tests on 61 crystals, our DFT code and VASP agreed within 0.05 eV on a centre and 1 point on a share nine times in ten, but another choice of orbitals often changes a share by 10 to 60% of itself, and typically moves a centre by 0.1 eV, or by 0.3 for an early metal's d and 0.7 for a metal's p."}, "notes": ["Our DFT code projects the states on free atoms' orbitals, made orthogonal by Löwdin's method, and our own script averages over energy, so counts and shares are approximate.", "A shell's centre is the mean energy of the middle 80% of its filled states, over all its element's atoms, and its marks are the means around their 10% and 90% points. Its count includes its share of the bonds, so a formally empty shell has one too.", "Energies are from the Fermi level, and states are counted down to −12 eV, or −17 for Ta 5d and Nb 4d. A shell may have gaps between its marks, so its centre is a mean and needn't be a level. Weight in a distant band can pull a mark far out, and the centre too.", "Densities of states are of both spins, and are converged to about 5%, except beside narrow peaks and in dips. Those at the Fermi level are averaged over about 0.1 eV, so beside a steep edge they take in its tail.", "The rest of the states lies in shells that aren't named, such as most elements' outer s, or in no orbital, as between the atoms. Most metals' empty p shells aren't projected on, so their neighbours' counts and shares take in part of that weight.", "These states are calculated without spin–orbit coupling, which would split Au 5d and Ta 5d."], "structure": {"cell": {"a": 3.479, "b": 4.396, "c": 9.268}, "sites": [["Ta", "2a", 0, 0, 0], ["Nb", "4l", 0, 0.5, 0.2509], ["Au", "2d", 0, 0, 0.5]], "relaxed_in": "r²SCAN", "starting_structure": "a calculated one, made by putting other elements into a structure from the Materials Project or the Crystallography Open Database and relaxing it with the learned potential PET-OMat"}, "values": {"filled_shells": {"Ta 5d": {"electrons_per_atom": 3.9, "centre_eV": -1.77, "lower_mark_eV": -3.4, "upper_mark_eV": -0.4}, "Nb 4d": {"electrons_per_atom": 4.3, "centre_eV": -1.85, "lower_mark_eV": -4.7, "upper_mark_eV": -0.4}, "Au 5d": {"electrons_per_atom": 9.6, "centre_eV": -5.16, "lower_mark_eV": -6.5, "upper_mark_eV": -3.0}}, "states_at_the_fermi_level_per_eV_per_atom": 0.66, "mean_states_per_eV_per_atom_in_ranges_from_the_fermi_level": {"−1.5 to 0 eV": 1.1, "−0.3 to 0 eV": 0.84, "0 to 0.3 eV": 0.59, "0 to 1.5 eV": 0.61}, "shares_at_the_fermi_level_percent": {"Nb 4d": 50, "Ta 5d": 25, "Au 5d": 5, "the rest": 20}, "states_at_the_fermi_level_per_eV_per_atom_of_its_element": {"Ta 5d": 0.67, "Nb 4d": 0.67, "Au 5d": 0.13}}, "ground_state": {"method": "r²SCAN", "program": "our DFT code", "energy_above_hull_meV_per_atom": 17, "magnetic_order": "none"}, "notes_on_the_results": {"notes": ["Within 1.5 eV of the Fermi level the density of states, per eV and atom and averaged over about 0.1 eV, is highest (1.24) at −1.20 eV. It stays above half of that from −2.98 to +0.08 eV, which reaches beyond those 1.5 eV. Within 1.5 eV of the Fermi level it is lowest (0.39) at the upper end of that range."]}, "run_times": {"this_property": ["Our DFT code, r²SCAN single point with density of states (4 atoms, 676 k-points, 4,032-point k-mesh for the density of states): 50 s on 4 vCPUs (AMD EPYC)."]}}